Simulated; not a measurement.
{"what": "Decomposition of Hf(CH3)2Cp2 in the gas", "formula": "HfC12H16", "abbreviations": {"Cp": "cyclopentadienyl, C5H5"}, "about": "The first step by which one uncharged molecule falls into two, in the gas, which competes with atomic layer deposition. Routes of several steps, chains of radicals, reactions between molecules and those on surfaces weren't searched, and any of them can be far faster. The molecule is a precursor, a co-reactant or a possible by-product of a cycle that deposits a conductor, and may never have been made. Formulas show which atoms are joined, and no multiple bonds.", "method": {"program": "The DFT code, in Gaussian basis sets, with all electrons and scalar relativity (X2C), but for the values that are marked as in plane waves.", "search": "The learned potential OrbMol-v2 searched each species' shapes, conformers and spins. It also ranked the breaking of every bond outside a ring, and the usual eliminations, in which an atom or group moves through a ring of up to six to another that then leaves. It sought the saddles of up to six with low products. DFT followed the loss of each ligand from a metal, and what the potential found likeliest of the rest. Retro-ene steps, those that break two bonds of a ring, and most within one alkyl group weren't searched.", "structures": "The lowest few forms of each low spin, and the saddles, were relaxed in PBE0-D3(BJ), which also gave the harmonic vibrations. That used x2c-TZVPPall on C and H, and the energies' basis on other atoms.", "energies": "Single points on those structures, each with a search for lower electronic states, in x2c-TZVPPall (quadruple zeta from K on) with added diffuse functions, and with no counterpoise correction. Open shells are unrestricted, and so is a singlet where that lowers it. Each species has the spin that is lowest in ωB97M-V, which is the main method, and a saddle has the molecule's. ωB97M(2) is a double hybrid, which can fail badly for a partly filled d shell.", "plane_waves": "Four functionals that are used on metals' surfaces are shown for comparison, and enter no rate. They are PAW single points on the same structures and spins, with 10 Å or more between periodic images, and cutoffs centred on 510 or 570 eV. RPBE has no dispersion, and optB88-vdW is close kin to rev-vdW-DF2, so their agreement shows little.", "thermal_terms": "An ideal gas of rigid rotors with unscaled harmonic vibrations, in one conformer. The entropy of modes under about 100 cm⁻¹ is damped by Grimme's formula. All the methods share these terms, and the spin–orbit shift.", "charges_and_bond_orders": "Intrinsic charges come from the DFT code's own form of intrinsic atomic orbitals, and bond orders are Wiberg–Mayer indices in similar orbitals.", "rates": "A channel with a saddle has transition-state theory's rate, with no tunnelling. One without is a rough ceiling, as no path was calculated: the equilibrium constant, times the rate at which its products would rejoin at every collision of hard spheres 5 Å across. That ceiling and kT/h cap every channel. A barrier to rejoining, a change of spin or the need to line up can make the real rate lower by powers of ten. Each is then slowed to 100 Pa of N2 by Lindemann and Hinshelwood's formula, with strong collisions and harmonic states. They're forward rates alone, and an error of 10 kJ/mol changes one 8-fold at 300 °C. The shared entropies' error can be tenfold too, and isn't in the spread."}, "check_against_measurements": "A check on 9 measured activation energies (of β-hydride elimination from alkyls of B, Al and Ga, and of the decay of SiH4, Si2H6 and GeH4) missed its marks, as only 5 gave a saddle in PBE0. With ωB97M-V added for such saddles, 9 of the same cases give one, and ωB97M-V is off by a mean of 10 kJ/mol (6.3%), and most on Si2H6, whose saddle lies under its products. Its changes between like molecules are 83% off, and too few are clear for a verdict. On 30 measured transition metals' bond enthalpies (nearly all to F, Cl or methyl, and none of them to Zr or Hf), ωB97M-V is off by a mean of 18 kJ/mol (4.8%), and passes the marks that were set beforehand. Those had too few cases like this molecule's fastest channel to check it. Against 5 measured rates of silanes' and aluminium alkyls' eliminations at high pressure, the rates were off by a mean factor of 18.1 in ωB97M-V, 19.8 in PBE0-D3(BJ) and 86.0 in r²SCAN-D4. As free-energy barriers, in ωB97M-V, 8 differences between them of over 0.2 eV (0.68 on average) were 29% off, and 100% had the right sign. So ωB97M-V missed our pass mark (tenfold, with differences under 50% off and 85% right in sign). No transition metal's rate was checked, nor the slowing at low pressure.", "searched": {"starts_of_the_molecule": 36, "channels_ranked_by_the_learned_potential": 12, "saddles_sought": 3, "saddles_that_it_found": 2}, "doubts": ["Some of these results are doubtful; see the notes after them."], "channels": [{"reaction": "Hf(CH3)2Cp2 → Hf(CH2)Cp2 + CH4", "how": "H moves from C to C through a ring of 4 atoms, and the bond between that C and Hf breaks", "products_less_the_molecule": {"enthalpy_at_298_K_kJ_per_mol": {"ωB97M-V": 179.8, "PBE0-D3(BJ)": 172.9, "r²SCAN-D4": 169.9, "ωB97M(2)": 171.3}, "agreement": "They agree on its sign, and span 10 kJ/mol, or 6% of ωB97M-V's.", "the_same_in_plane_waves": {"rev-vdW-DF2": 159.6, "r²SCAN+rVV10": 172.5, "optB88-vdW": 164.1, "RPBE": 123.9}, "spin–orbit_shift_within_those_kJ_per_mol (self-consistent two-component PBE0's)": -0.1, "PBE0-D3(BJ)_entropy_at_298_K_and_1_bar_J_per_mol_K": 131}, "saddle": {"notes": "It's the lowest of 32 tries with the learned potential, refined in PBE0-D3(BJ). Only the potential's own saddle, which lies close by, was followed downhill to both sides.", "over_the_molecule": {"enthalpy_at_298_K_kJ_per_mol": {"ωB97M-V": 188.1, "PBE0-D3(BJ)": 168.0, "r²SCAN-D4": 162.6, "ωB97M(2)": 173.6}, "agreement": "They agree on its sign, and span 25 kJ/mol, or 14% of ωB97M-V's.", "the_same_in_plane_waves": {"rev-vdW-DF2": 150.4, "r²SCAN+rVV10": 162.2, "optB88-vdW": 156.9, "RPBE": 157.5}, "spin–orbit_shift_within_those_kJ_per_mol (self-consistent two-component PBE0's)": 0.1, "PBE0-D3(BJ)_entropy_at_298_K_and_1_bar_J_per_mol_K": -18}, "in_PBE0-D3(BJ)": {"imaginary_wavenumber_cm⁻¹": 1126, "breaking": [{"bond": "C–H", "length_Å": 1.711, "PBE0_order": 0.27}, {"bond": "Hf–C", "length_Å": 2.507, "PBE0_order": 0.42}], "forming": [{"bond": "C–H", "length_Å": 1.354, "PBE0_order": 0.48}], "atoms_Å": "Hf 0.000 0.000 0.000; C 2.426 0.586 0.244; H 2.762 1.224 1.061; H 2.619 -0.447 0.539; H 3.036 0.789 -0.636; C -0.170 1.983 -0.534; H -0.338 2.812 0.157; H -0.061 2.376 -1.547; H 1.361 1.338 -0.121; C 0.021 -2.198 -1.190; H 0.114 -3.104 -0.612; C -1.190 -1.550 -1.532; H -2.182 -1.881 -1.269; C -0.874 -0.407 -2.299; H -1.579 0.300 -2.703; C 0.529 -0.340 -2.416; H 1.085 0.433 -2.922; C 1.081 -1.450 -1.735; H 2.131 -1.683 -1.648; C -1.704 -0.741 1.647; H -2.594 -1.234 1.289; C -0.497 -1.376 2.027; H -0.302 -2.437 1.998; C 0.404 -0.379 2.444; H 1.411 -0.541 2.794; C -0.243 0.873 2.326; H 0.191 1.834 2.550; C -1.548 0.648 1.843; H -2.288 1.404 1.637"}}, "forward_rate_at_300_°C": {"log10_per_s_in_100_Pa_of_N2": {"ωB97M-V": -5.1, "PBE0-D3(BJ)": -3.2, "r²SCAN-D4": -2.7, "ωB97M(2)": -3.7}, "in_ωB97M-V": {"at_high_pressure": {"log10_per_s": -5.1, "Arrhenius_energy_kJ_per_mol": 191, "log10_of_the_prefactor_per_s": 12.4}, "log10_of_the_share_of_10_Pa_of_this_reactant_that_this_step_alone_would_split_at_equilibrium": -2.8}}}, {"reaction": "Hf(CH3)2Cp2 → Hf(CH3)Cp2 + CH3", "how": "a ligand leaves the metal", "products_less_the_molecule": {"enthalpy_at_298_K_kJ_per_mol": {"ωB97M-V": 288.7, "PBE0-D3(BJ)": 273.9, "r²SCAN-D4": 262.7, "ωB97M(2)": 290.3}, "agreement": "They agree on its sign, and span 28 kJ/mol, or 10% of ωB97M-V's.", "the_same_in_plane_waves": {"rev-vdW-DF2": 279.1, "r²SCAN+rVV10": 264.2, "optB88-vdW": 279.1, "RPBE": 236.2}, "spin–orbit_shift_within_those_kJ_per_mol (self-consistent two-component PBE0's)": -0.1, "PBE0-D3(BJ)_entropy_at_298_K_and_1_bar_J_per_mol_K": 172}, "ceiling_on_the_forward_rate_at_300_°C": {"log10_per_s_in_100_Pa_of_N2": {"ωB97M-V": -7.5, "PBE0-D3(BJ)": -6.1, "r²SCAN-D4": -5.1, "ωB97M(2)": -7.6}, "in_ωB97M-V": {"at_high_pressure": {"log10_per_s": -7.5, "Arrhenius_energy_kJ_per_mol": 284, "log10_of_the_prefactor_per_s": 18.4}, "log10_of_the_share_of_10_Pa_of_this_reactant_that_this_step_alone_would_split_at_equilibrium": -6.7}}}, {"reaction": "Hf(CH3)2Cp2 → Hf(cyclo[CCHCHCHCH])(CH3)Cp + CH4", "how": "H moves from C to C through a ring of 4 atoms, and the bond between that C and Hf breaks", "products_less_the_molecule": {"enthalpy_at_298_K_kJ_per_mol": {"ωB97M-V": 228.6, "PBE0-D3(BJ)": 224.3, "r²SCAN-D4": 219.4, "ωB97M(2)": 222.1}, "agreement": "They agree on its sign, and span 9 kJ/mol, or 4% of ωB97M-V's.", "the_same_in_plane_waves": {"rev-vdW-DF2": 206.6, "r²SCAN+rVV10": 221.8, "optB88-vdW": 211.7, "RPBE": 168.6}, "spin–orbit_shift_within_those_kJ_per_mol (self-consistent two-component PBE0's)": -0.1, "PBE0-D3(BJ)_entropy_at_298_K_and_1_bar_J_per_mol_K": 152}, "saddle": {"notes": "It's the lowest of 24 tries with the learned potential, refined in PBE0-D3(BJ). Only the potential's own saddle, which lies close by, was followed downhill to both sides.", "over_the_molecule": {"enthalpy_at_298_K_kJ_per_mol": {"ωB97M-V": 242.2, "PBE0-D3(BJ)": 229.9, "r²SCAN-D4": 228.0, "ωB97M(2)": 238.5}, "agreement": "They agree on its sign, and span 14 kJ/mol, or 6% of ωB97M-V's.", "the_same_in_plane_waves": {"rev-vdW-DF2": 220.8, "r²SCAN+rVV10": 227.4, "optB88-vdW": 227.8, "RPBE": 221.9}, "spin–orbit_shift_within_those_kJ_per_mol (self-consistent two-component PBE0's)": 0.2, "PBE0-D3(BJ)_entropy_at_298_K_and_1_bar_J_per_mol_K": -5}, "in_PBE0-D3(BJ)": {"imaginary_wavenumber_cm⁻¹": 789, "breaking": [{"bond": "C–H", "length_Å": 1.648, "PBE0_order": 0.28}, {"bond": "Hf–C", "length_Å": 2.471, "PBE0_order": 0.35}], "forming": [{"bond": "C–H", "length_Å": 1.275, "PBE0_order": 0.53}], "atoms_Å": "Hf 0.000 0.000 0.000; C 2.213 0.278 0.353; H 2.424 1.066 1.085; H 2.684 -0.633 0.740; H 2.743 0.528 -0.571; C -0.390 2.312 -0.782; H 0.571 2.372 -0.246; H -1.167 2.778 -0.182; H -0.250 2.888 -1.697; C -0.284 -2.178 -1.136; H -0.393 -3.116 -0.609; C -1.317 -1.279 -1.517; H -2.361 -1.416 -1.269; C -0.792 -0.154 -2.224; H -0.781 1.309 -1.464; C 0.613 -0.433 -2.278; H 1.360 0.239 -2.684; C 0.927 -1.648 -1.629; H 1.905 -2.095 -1.517; C -1.772 -0.811 1.556; H -2.562 -1.426 1.157; C -0.533 -1.272 2.061; H -0.219 -2.302 2.126; C 0.204 -0.149 2.496; H 1.192 -0.169 2.926; C -0.562 1.002 2.234; H -0.264 2.020 2.434; C -1.786 0.591 1.657; H -2.589 1.237 1.336"}}, "forward_rate_at_300_°C": {"log10_per_s_in_100_Pa_of_N2": {"ωB97M-V": -9.3, "PBE0-D3(BJ)": -8.1, "r²SCAN-D4": -8.0, "ωB97M(2)": -8.9}, "in_ωB97M-V": {"at_high_pressure": {"log10_per_s": -9.3, "Arrhenius_energy_kJ_per_mol": 246, "log10_of_the_prefactor_per_s": 13.1}, "log10_of_the_share_of_10_Pa_of_this_reactant_that_this_step_alone_would_split_at_equilibrium": -4.5}}}, {"reaction": "Hf(CH3)2Cp2 → Hf(CH3)2Cp + Cp", "how": "a ligand leaves the metal", "products_less_the_molecule": {"enthalpy_at_298_K_kJ_per_mol": {"ωB97M-V": 441.7, "PBE0-D3(BJ)": 424.3, "r²SCAN-D4": 413.5, "ωB97M(2)": 460.0}, "agreement": "They agree on its sign, and span 47 kJ/mol, or 11% of ωB97M-V's.", "the_same_in_plane_waves": {"rev-vdW-DF2": 417.5, "r²SCAN+rVV10": 420.3, "optB88-vdW": 415.4, "RPBE": 336.8}, "spin–orbit_shift_within_those_kJ_per_mol (self-consistent two-component PBE0's)": -1.1, "PBE0-D3(BJ)_entropy_at_298_K_and_1_bar_J_per_mol_K": 243}, "ceiling_on_the_forward_rate_at_300_°C": {"log10_per_s_in_100_Pa_of_N2": {"ωB97M-V": -18.2, "PBE0-D3(BJ)": -16.6, "r²SCAN-D4": -15.7, "ωB97M(2)": -19.9}, "in_ωB97M-V": {"at_high_pressure": {"log10_per_s": -18.2, "Arrhenius_energy_kJ_per_mol": 433, "log10_of_the_prefactor_per_s": 21.3}, "log10_of_the_share_of_10_Pa_of_this_reactant_that_this_step_alone_would_split_at_equilibrium": -12.0}}}, {"reaction": "Hf(CH3)2Cp2 → HfCp2 + C2H6", "how": "an elimination", "products_less_the_molecule": {"enthalpy_at_298_K_kJ_per_mol": {"ωB97M-V": 233.7, "PBE0-D3(BJ)": 207.6, "r²SCAN-D4": 214.4, "ωB97M(2)": 227.9}, "agreement": "They agree on its sign, and span 26 kJ/mol, or 11% of ωB97M-V's.", "the_same_in_plane_waves": {"rev-vdW-DF2": 211.9, "r²SCAN+rVV10": 215.2, "optB88-vdW": 220.4, "RPBE": 160.3}, "spin–orbit_shift_within_those_kJ_per_mol (self-consistent two-component PBE0's)": -1.1, "PBE0-D3(BJ)_entropy_at_298_K_and_1_bar_J_per_mol_K": 156}, "spin": "Reaching the products' lowest spins needs a change of spin, whose crossing wasn't calculated.", "saddle": "In 24 tries the learned potential found no saddle that joins these, which doesn't show that there is none. It has no rate."}], "these_channels_together": {"conditions": "10 Pa of the vapour in 100 Pa of N2. In ωB97M-V at 300 °C the fastest is Hf(CH3)2Cp2 → Hf(CH2)Cp2 + CH4, which has the rate of its saddle. It's for single molecules, with no oligomer counted.", "fastest_of_them_at_300_°C": "the same in every method", "log10_of_the_forward_rate_per_s": {"100 °C": {"ωB97M-V": -14.4, "PBE0-D3(BJ)": -11.6, "r²SCAN-D4": -10.8, "ωB97M(2)": -12.4}, "200 °C": {"ωB97M-V": -8.7, "PBE0-D3(BJ)": -6.5, "r²SCAN-D4": -5.9, "ωB97M(2)": -7.1}, "300 °C": {"ωB97M-V": -5.1, "PBE0-D3(BJ)": -3.2, "r²SCAN-D4": -2.7, "ωB97M(2)": -3.7}, "400 °C": {"ωB97M-V": -2.4, "PBE0-D3(BJ)": -0.9, "r²SCAN-D4": -0.5, "ωB97M(2)": -1.3}}, "spread_across_methods_in_powers_of_ten": {"100 °C": 3.6, "200 °C": 2.8, "300 °C": 2.3, "400 °C": 2.0}, "°C_at_which_the_forward_rate_reaches_0.01_per_s": {"ωB97M-V": 420, "PBE0-D3(BJ)": 350, "r²SCAN-D4": 330, "ωB97M(2)": 370}, "°C_at_which_Hf(CH3)2Cp2 → Hf(CH2)Cp2 + CH4_alone_would_split_1%_of_10_Pa_of_its_reactant_at_equilibrium": {"ωB97M-V": 365, "PBE0-D3(BJ)": 340, "r²SCAN-D4": 330, "ωB97M(2)": 335}}, "species": [{"species": "Hf(CH3)2Cp2", "spin_in_ωB97M-V": "singlet", "in_PBE0-D3(BJ)": {"ligands": [{"ligand": "CH3", "count": 2, "distances_Å": {"Hf–C": [2.248]}, "summed_bond_order": 0.82, "intrinsic_charge_e": -0.39}, {"ligand": "Cp", "count": 2, "distances_Å": {"Hf–C": [2.489, 2.498, 2.52, 2.523, 2.53]}, "summed_bond_order": 1.21, "intrinsic_charge_e": -0.27}], "centre's_charge_e": {"intrinsic": 1.31, "Bader": 2.19}, "dipole_moment_D": 1.9, "highest_filled_level_eV": -6.86, "orbital_gap_eV": 6.06, "zero_point_energy_kJ_per_mol": 627.8, "entropy_at_298_K_J_per_mol_K": 491, "atoms_Å": "Hf 0.000 0.000 0.000; C 2.212 0.269 0.294; H 2.409 1.044 1.043; H 2.732 -0.635 0.631; H 2.693 0.580 -0.638; C -0.475 2.116 -0.590; H -0.224 2.810 0.217; H -1.529 2.287 -0.837; H 0.107 2.408 -1.471; C -0.391 -2.164 -1.184; H -0.564 -3.048 -0.590; C -1.382 -1.263 -1.641; H -2.443 -1.340 -1.464; C -0.739 -0.259 -2.395; H -1.218 0.582 -2.868; C 0.642 -0.528 -2.390; H 1.407 0.079 -2.847; C 0.857 -1.708 -1.647; H 1.814 -2.163 -1.449; C -1.778 -0.812 1.554; H -2.627 -1.329 1.134; C -0.565 -1.409 1.971; H -0.327 -2.461 1.934; C 0.268 -0.389 2.475; H 1.267 -0.519 2.860; C -0.417 0.833 2.352; H -0.031 1.805 2.614; C -1.683 0.572 1.789; H -2.435 1.309 1.556"}}, {"species": "Hf(CH3)Cp2", "spin_in_ωB97M-V": "doublet", "spins_relaxed_in_DFT": ["doublet"], "in_PBE0-D3(BJ)": {"ligands": [{"ligand": "CH3", "count": 1, "distances_Å": {"Hf–C": [2.247]}, "summed_bond_order": 0.79, "intrinsic_charge_e": -0.42}, {"ligand": "Cp", "count": 2, "distances_Å": {"Hf–C": [2.449, 2.458, 2.479, 2.487, 2.506]}, "summed_bond_order": 1.32, "intrinsic_charge_e": -0.32}], "centre's_charge_e": {"intrinsic": 1.07, "Bader": 1.84}, "atoms_Å": "Hf 0.000 0.000 0.000; C 0.821 1.794 1.076; H 0.659 1.554 2.142; H 1.895 1.965 0.966; H 0.307 2.741 0.898; C 2.353 -0.674 -0.536; H 3.056 0.097 -0.810; C 1.501 -1.367 -1.423; H 1.481 -1.263 -2.496; C 0.716 -2.259 -0.653; H -0.016 -2.950 -1.038; C 1.059 -2.090 0.712; H 0.666 -2.652 1.544; C 2.085 -1.115 0.771; H 2.551 -0.740 1.669; C -1.893 1.457 -0.758; H -1.678 2.487 -1.001; C -2.240 0.970 0.512; H -2.339 1.563 1.409; C -2.376 -0.437 0.429; H -2.679 -1.096 1.228; C -2.129 -0.806 -0.916; H -2.181 -1.806 -1.317; C -1.807 0.363 -1.647; H -1.585 0.417 -2.702"}}, {"species": "CH3", "spin_in_ωB97M-V": "doublet", "in_PBE0-D3(BJ)": {"bond_lengths_Å": {"C–H": [1.08]}, "atoms_Å": "C 0.000 0.000 0.000; H 0.208 0.568 0.894; H -0.318 -1.029 0.076; H 0.110 0.460 -0.970"}}, {"species": "Hf(CH3)2Cp", "spin_in_ωB97M-V": "doublet", "spins_relaxed_in_DFT": ["doublet"], "in_PBE0-D3(BJ)": {"ligands": [{"ligand": "CH3", "count": 2, "distances_Å": {"Hf–C": [2.219]}, "summed_bond_order": 0.8, "intrinsic_charge_e": -0.44}, {"ligand": "Cp", "count": 1, "distances_Å": {"Hf–C": [2.436, 2.456, 2.468, 2.549, 2.555]}, "summed_bond_order": 1.29, "intrinsic_charge_e": -0.35}], "centre's_charge_e": {"intrinsic": 1.21, "Bader": 1.86}, "atoms_Å": "Hf 0.000 0.000 0.000; C 1.820 -0.062 1.268; H 1.937 0.858 1.855; H 1.803 -0.895 1.983; H 2.735 -0.176 0.672; C -1.207 1.843 0.224; H -0.677 2.550 0.876; H -2.178 1.640 0.695; H -1.414 2.360 -0.719; C 0.094 -1.255 -2.123; H 0.896 -1.068 -2.821; C 0.109 -2.190 -1.060; H 0.945 -2.812 -0.774; C -1.148 -2.133 -0.407; H -1.462 -2.740 0.428; C -1.952 -1.204 -1.112; H -2.963 -0.924 -0.856; C -1.192 -0.668 -2.159; H -1.516 0.098 -2.848"}}, {"species": "Cp", "spin_in_ωB97M-V": "doublet", "in_PBE0-D3(BJ)": {"bond_lengths_Å": {"C–H": [1.08], "C–C": [1.36, 1.37, 1.42, 1.44, 1.47]}, "atoms_Å": "C 0.000 0.000 0.000; H 0.212 0.166 -1.048; C 0.111 0.969 1.029; H 0.420 1.994 0.902; C -0.247 0.355 2.200; H -0.275 0.806 3.182; C -0.596 -1.044 1.906; H -0.916 -1.769 2.640; C -0.442 -1.245 0.572; H -0.614 -2.160 0.027"}}, {"species": "Hf(CH2)Cp2", "spin_in_ωB97M-V": "singlet", "spins_relaxed_in_DFT": ["singlet", "triplet"], "in_PBE0-D3(BJ)": {"ligands": [{"ligand": "CH2", "count": 1, "distances_Å": {"Hf–C": [2.038]}, "summed_bond_order": 1.62, "intrinsic_charge_e": -0.51}, {"ligand": "Cp", "count": 2, "distances_Å": {"Hf–C": [2.465, 2.466, 2.475, 2.477, 2.498]}, "summed_bond_order": 1.22, "intrinsic_charge_e": -0.33}], "centre's_charge_e": {"intrinsic": 1.16, "Bader": 2.04}, "atoms_Å": "Hf 0.000 0.000 0.000; C -1.833 -0.452 0.766; H -2.019 -0.934 1.730; H -2.792 -0.253 0.281; C 0.132 -0.046 -2.471; H 0.514 -0.926 -2.969; C -1.222 0.198 -2.132; H -2.054 -0.460 -2.316; C -1.289 1.466 -1.506; H -2.181 1.939 -1.131; C 0.023 1.998 -1.463; H 0.307 2.956 -1.050; C 0.896 1.071 -2.071; H 1.963 1.185 -2.186; C 1.800 -1.554 0.687; H 2.074 -2.370 0.033; C 2.384 -0.270 0.694; H 3.166 0.075 0.035; C 1.741 0.495 1.690; H 1.963 1.522 1.940; C 0.771 -0.325 2.319; H 0.120 -0.035 3.128; C 0.808 -1.595 1.698; H 0.190 -2.441 1.950"}}, {"species": "CH4", "spin_in_ωB97M-V": "singlet", "in_PBE0-D3(BJ)": {"bond_lengths_Å": {"C–H": [1.09]}, "atoms_Å": "C 0.000 0.000 0.000; H 0.445 -0.873 -0.475; H -1.022 0.125 -0.354; H -0.004 -0.137 1.080; H 0.582 0.885 -0.251"}}, {"species": "Hf(cyclo[CCHCHCHCH])(CH3)Cp", "spin_in_ωB97M-V": "singlet", "spins_relaxed_in_DFT": ["singlet", "triplet"], "in_PBE0-D3(BJ)": {"ligands": [{"ligand": "CH3", "count": 1, "distances_Å": {"Hf–C": [2.242]}, "summed_bond_order": 0.8, "intrinsic_charge_e": -0.4}, {"ligand": "Cp", "count": 1, "distances_Å": {"Hf–C": [2.488, 2.491, 2.495, 2.495, 2.509]}, "summed_bond_order": 1.19, "intrinsic_charge_e": -0.28}, {"ligand": "cyclo[CCHCHCHCH]", "count": 1, "distances_Å": {"Hf–C": [2.166, 2.35, 2.357, 2.538, 2.554]}, "summed_bond_order": 2.14, "intrinsic_charge_e": -0.62}], "centre's_charge_e": {"intrinsic": 1.29, "Bader": 2.16}, "atoms_Å": "Hf 0.000 0.000 0.000; C -0.655 -0.151 2.139; H -0.319 -1.041 2.678; H -0.128 0.694 2.615; H -1.719 -0.012 2.344; C -1.185 1.630 -1.458; H -0.719 2.588 -1.631; C -0.999 0.468 -2.233; H -0.375 0.382 -3.108; C -1.772 -0.570 -1.662; H -1.850 -1.580 -2.034; C -2.450 -0.039 -0.542; H -3.109 -0.580 0.118; C -2.080 1.315 -0.409; H -2.414 1.988 0.366; C 2.120 0.437 -0.075; C 2.083 -0.565 0.948; H 2.167 -0.375 2.008; C 1.749 -1.819 0.389; H 1.599 -2.752 0.916; C 1.645 -1.647 -1.010; H 1.424 -2.432 -1.722; C 1.943 -0.288 -1.289; H 1.907 0.155 -2.275"}}, {"species": "HfCp2", "spin_in_ωB97M-V": "triplet", "spins_relaxed_in_DFT": ["singlet", "triplet"], "other_low_spins'_electronic_energies_over_it_kJ_per_mol": {"broken-symmetry singlet": {"ωB97M-V": 5.3, "PBE0-D3(BJ)": 9.5, "r²SCAN-D4": 8.7, "ωB97M(2)": 8.8}}, "in_PBE0-D3(BJ)": {"ligands": [{"ligand": "Cp", "count": 2, "distances_Å": {"Hf–C": [2.408, 2.408, 2.478, 2.478, 2.511]}, "summed_bond_order": 1.37, "intrinsic_charge_e": -0.38}], "centre's_charge_e": {"intrinsic": 0.77, "Bader": 1.37}, "atoms_Å": "Hf 0.000 0.000 0.000; C -0.745 1.226 2.060; H -0.024 1.511 2.812; C -1.442 0.002 2.016; H -1.379 -0.791 2.744; C -2.252 0.009 0.852; H -2.939 -0.767 0.553; C -2.050 1.250 0.187; H -2.555 1.583 -0.707; C -1.115 2.002 0.944; H -0.760 2.994 0.714; C 0.834 -2.048 -1.119; H 1.018 -2.949 -0.555; C -0.400 -1.659 -1.699; H -1.316 -2.229 -1.682; C -0.198 -0.417 -2.363; H -0.933 0.123 -2.939; C 1.160 -0.047 -2.189; H 1.635 0.837 -2.583; C 1.783 -1.051 -1.421; H 2.812 -1.042 -1.092"}}, {"species": "C2H6", "spin_in_ωB97M-V": "singlet", "in_PBE0-D3(BJ)": {"bond_lengths_Å": {"C–H": [1.09], "C–C": [1.52]}, "atoms_Å": "C 0.000 0.000 0.000; H -0.835 0.075 -0.699; H 0.750 -0.650 -0.455; H 0.440 0.995 0.092; C -0.451 -0.534 1.348; H -0.893 -1.528 1.256; H -1.201 0.117 1.803; H 0.384 -0.609 2.047"}}], "relaxed_again_in_plane_waves": {"method": "From the same search, relaxed in rev-vdW-DF2 with the spin held, and with vibrations by finite differences. Its entropy is harmonic, at 1 bar, with softer modes raised to 50 cm⁻¹.", "species": [{"species": "Hf(CH3)2Cp2", "in_rev-vdW-DF2": {"spin": "singlet", "entropy_at_298_K_J_per_mol_K": 499, "wavenumbers_cm⁻¹_(imaginary_as_negative)": "26 39 127 128 141 168 180 211 215 244 244 274 278 284 286 433 462 477 516 596 599 605 606 619 632 781 786 790 793 793 798 834 835 836 838 873 881 888 889 1004 1007 1008 1009 1052 1055 1058 1058 1126 1127 1136 1141 1249 1250 1363 1363 1366 1367 1391 1392 1397 1399 1430 1431 1433 1434 2906 2907 2975 2976 2981 2984 3130 3133 3134 3135 3144 3147 3151 3151 3160 3161"}}]}, "notes_on_the_results": {"doubts": ["The total lacks Hf(CH3)2Cp2 → HfCp2 + C2H6, which has no rate but may be faster.", "In ωB97M-V the broken-symmetry singlet of HfCp2 is only 5 kJ/mol higher, which is too little to be sure of its spin."]}, "run_times": ["search over shapes, conformers and spins, with the learned potential OrbMol-v2, 2 runs (25 to 29 atoms): 152 to 288 s each on 16 vCPUs (AMD EPYC, Intel Xeon).", "rev-vdW-DF2 relaxations and vibrations in plane waves, in the DFT code (29 atoms): 1,853 s on 16 vCPUs (AMD EPYC).", "single points in four functionals in plane waves, in the DFT code, 8 runs (21 to 29 atoms): 108 to 700 s each on 16 vCPUs (AMD EPYC, Intel Xeon).", "PBE0-D3(BJ) relaxations and vibrations, in the DFT code, 5 runs (21 to 29 atoms): 380 to 2,014 s each on 16 vCPUs (AMD EPYC, Intel Xeon).", "single points in four functionals, with PBE0's charges and bond orders, in the DFT code, 8 runs (21 to 29 atoms): 252 to 1,298 s each on 16 vCPUs (AMD EPYC, Intel Xeon).", "survey of the ways to fall apart, with the learned potential OrbMol-v2 (29 atoms): 130 s on 16 vCPUs (AMD EPYC).", "PBE0 single points without and with spin–orbit coupling, in the DFT code, 3 runs (29 atoms): 15 to 19 s each on 16 vCPUs (AMD EPYC).", "CCSD(T), not tried on CPUs once it had given no value on a GPU, 8 runs: 1 to 4 s each on 4 vCPUs (AMD EPYC, Intel Xeon).", "PBE0 single points without and with spin–orbit coupling, in the DFT code, 5 runs (19 to 25 atoms): 82 to 1,406 s each on 8 vCPUs (Intel Xeon).", "search over shapes, conformers and spins, with the learned potential OrbMol-v2, 8 runs (4 to 24 atoms): 13 to 441 s each on 4 vCPUs (AMD EPYC, Intel Xeon).", "PBE0-D3(BJ) relaxations and vibrations, in the DFT code, 4 runs (4 to 10 atoms): 8 to 33 s each on 4 vCPUs (AMD EPYC).", "single points in four functionals, with PBE0's charges and bond orders, in the DFT code, 4 runs (4 to 10 atoms): 8 to 36 s each on 4 vCPUs (AMD EPYC).", "PBE0 single points without and with spin–orbit coupling, in the DFT code, 4 runs (4 to 10 atoms): 3 to 12 s each on 4 vCPUs (AMD EPYC).", "CCSD(T) in a triple-zeta basis, and MP2 in a quadruple-zeta one, in the DFT code, 3 runs (4 to 8 atoms): 4 to 8 s each on 4 vCPUs (AMD EPYC).", "single points in four functionals in plane waves, in the DFT code, 5 runs (4 to 19 atoms): 52 to 126 s each on 8 vCPUs (AMD EPYC).", "PBE0-D3(BJ) relaxations and vibrations, in the DFT code (19 atoms): 378 s on 8 vCPUs (AMD EPYC).", "single points in four functionals, with PBE0's charges and bond orders, in the DFT code (19 atoms): 927 s on 8 vCPUs (Intel Xeon).", "CCSD(T) in a triple-zeta basis, and MP2 in a quadruple-zeta one, in the DFT code (10 atoms): 84 s on 8 vCPUs (AMD EPYC).", "search for a saddle point, with the learned potential OrbMol-v2, 3 runs (29 atoms): 308 to 520 s each on 16 vCPUs (AMD EPYC, Intel Xeon).", "PBE0-D3(BJ) saddle search and vibrations, in the DFT code, 2 runs (29 atoms): 189 to 232 s each on 16 vCPUs (AMD EPYC)."]}